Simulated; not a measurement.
{"formula": "BaMnSnS4", "space_group": "Fdd2", "property": "Bader charges", "method": {"name": "r²SCAN+rVV10, with Bader's analysis of the density", "program": "our DFT code", "known_error": "In our tests on over 100 crystals, our DFT code's and VASP's mean charges of an element differed by 0.01 e in the median, and by about 0.3 e at most, in perchlorates, where our DFT code's match a calculation with all the electrons."}, "notes": ["Sites are numbered by element in the order of the structure's list, and are given only where an element's atoms differ by 0.05 e or more.", "A Bader charge is not an oxidation state: in a salt it's usually smaller, and in an alloy it also counts how the atoms share the space.", "Our own script averages the atoms' charges, and gives any maximum of the density on a bond between two like atoms of a non-metal or metalloid to those atoms.", "The values leave out spin–orbit coupling.", "The remaining notes are on the crystal's structure and ground state.", "Without a U, the gap in r²SCAN+rVV10 of a compound with moments on an open d shell can be several times too narrow.", "r²SCAN+rVV10 can choose the wrong magnetic order, or give one to a crystal that really has none."], "structure": {"cell": {"a": 21.501, "b": 21.819, "c": 12.91}, "sites": [["Ba", "8a", 0, 0, 0], ["Ba", "8a", 0, 0, 0.4995], ["Ba", "16b", 0.0005, 0.2479, 0.9996], ["Mn", "16b", 0.0735, 0.3745, 0.2865], ["Mn", "16b", 0.1118, 0.376, 0.7525], ["Sn", "16b", 0.0696, 0.1251, 0.2103], ["Sn", "16b", 0.1132, 0.1245, 0.7498], ["S", "16b", 0.0286, 0.1238, 0.8687], ["S", "16b", 0.0312, 0.3757, 0.6272], ["S", "16b", 0.0452, 0.3743, 0.1086], ["S", "16b", 0.0466, 0.1262, 0.3905], ["S", "16b", 0.1237, 0.041, 0.1298], ["S", "16b", 0.1239, 0.042, 0.6268], ["S", "16b", 0.1229, 0.2086, 0.6296], ["S", "16b", 0.1241, 0.2085, 0.1277]], "relaxed_in": "r²SCAN+rVV10", "starting_structure": "a measured one from the Crystallography Open Database"}, "values": {"mean_charges_e": {"Ba": 1.54, "Mn": 1.22, "Sn": 1.58, "S": -1.09}, "charges_of_unlike_sites_e": {"S1": -1.08, "S2": -1.12, "S3": -1.1, "S4": -1.06, "S5": -1.08, "S6": -1.08, "S7": -1.08, "S8": -1.08}, "mean_basin_volumes_Å3": {"Ba": 26.8, "Mn": 14.3, "Sn": 18.1, "S": 31.9}}, "ground_state": {"method": "r²SCAN+rVV10", "program": "our DFT code", "energy_above_hull_meV_per_atom": 7, "magnetic_order": "antiferromagnetic"}, "run_times": {"this_property": ["Our DFT code, r²SCAN+rVV10 single point with Bader charges (56 atoms, 3×3×3 k-mesh, spin-polarised): 5.0 min on 16 vCPUs (AMD EPYC)."]}}